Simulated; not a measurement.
{"formula": "Sr3AsN", "space_group": "Imma", "property": "lattice thermal conductivity", "of": {"temperature_K": 300}, "method": {"name": "harmonic phonons by finite displacements in r²SCAN+rVV10", "program": "Our DFT code for the forces and phonopy 4.13 for the interpolation, with our own scripts for the force constants and sums", "known_error": "In our tests of r²SCAN, 11 of 136 crystals with a measured structure had an imaginary mode, and in 7 crystals whose lowest mode was at 20i to 73i cm⁻¹, VASP's lay within 9 cm⁻¹ of it."}, "notes": ["Wavevectors q are in the reciprocal axes of the conventional cell. After ≡ comes the shortest equivalent one."], "caution": "Some of these results are doubtful; see the notes after them.", "values": {"conductivity_W_per_m_K": null}, "structure": {"cell": {"a": 7.136, "b": 10.107, "c": 7.205}, "sites": [["Sr", "4e", 0, 0.25, 0.0685], ["Sr", "8g", 0.25, 0.5366, 0.25], ["As", "4e", 0, 0.25, 0.5055], ["N", "4a", 0, 0, 0]], "relaxed_in": "r²SCAN+rVV10", "starting_structure": "a calculated one from the Alexandria database"}, "ground_state": {"method": "r²SCAN+rVV10", "program": "our DFT code", "energy_above_hull_meV_per_atom": 9, "magnetic_order": "none"}, "notes_on_the_results": {"notes": ["No conductivity was calculated, since the Boltzmann equation needs every phonon to be real.", "There are imaginary modes at 1 of the 5 wavevectors that were calculated. The lowest calculated mode is 38i cm⁻¹ at the zone-boundary point q = (0, 0, 1) ≡ (0, 1, 0). It has 85% of its kinetic energy on Sr and 15% on As. Sr moves furthest. So the crystal would distort at 0 K, unless zero-point motion prevents it. Heat can make such a structure stable, which harmonic phonons can't show.", "The remaining notes are on the crystal's structure and ground state.", "The crystal lies 9 meV per atom above another structure of this formula, one built by analogy with a form of Ca₃AsN, in space group Pnma.", "At its size, the gap in r²SCAN+rVV10 is typically 20 to 40% too narrow, by our tests, and can be under half the real one."]}, "run_times": {"this_property": ["Our DFT code, r²SCAN+rVV10 single point (10 atoms, 6×6×6 k-mesh): 28 s on 4 vCPUs (Intel Xeon).", "Our DFT code, r²SCAN+rVV10 single point, 45 runs: from 16 s (10 atoms, 6×6×6 k-mesh) to 93 s (20 atoms, 108 k-points) on 16 vCPUs, summing to 32 min.", "Our DFT code, r²SCAN DFPT permittivity and Born charges with their ground state (10 atoms, 108 k-points, 8×8×8 k-mesh for the density and further k-points of its own for the field's response): 36 s on 16 vCPUs (AMD EPYC).", "phonopy, phonon spectrum and thermal properties from given force constants (10 atoms): 3 s on 4 vCPUs (AMD EPYC).", "phonopy, phonon density of states from given force constants (10 atoms): 2 s on 4 vCPUs (AMD EPYC).", "Together these used 8.7 vCPU-hours."]}}